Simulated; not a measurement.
{"formula": "Mn2Pd8S", "space_group": "Immm", "property": "plasma frequency and Fermi velocity", "method": {"name": "r²SCAN", "program": "The DFT code and BoltzTraP2 26.3.1", "known_error": "In our tests on 28 metals, its plasma frequencies missed the measured ones by 13% in the median and were mostly too high, most of all in the magnets Fe and FeSn, at 1.7 and 2.6 times the measured."}, "notes": ["BoltzTraP2 interpolated the bands from 1977 irreducible k-points. The sums over the Fermi surface are at 300 K, without spin–orbit coupling. The plasma frequency is Drude's, unscreened. All electrons are taken to have one mean free path λ, which isn't calculated. Correlations that make electrons heavier are left out.", "These are the figures of the magnetic order that is given, and can change much with that order.", "The remaining notes are on the crystal's structure and ground state.", "A non-collinear magnetic order, of which none was calculated, may be lower.", "r²SCAN can give a metal moments that are too large, or that the real one lacks, and can choose the wrong order."], "values": {"plasma_frequency_eV": 2.74, "rms_fermi_velocity_1e5_m_per_s": 3.51, "resistivity_times_mean_free_path_1e-16_ohm_m2": 25.0, "lowest_plasma_frequency_eV": 1.87, "highest_plasma_frequency_eV": 3.11, "resistivity_times_mean_free_path_along_best_axis_1e-16_ohm_m2": 20.0, "resistivity_times_mean_free_path_along_worst_axis_1e-16_ohm_m2": 45.3}, "structure": {"cell": {"a": 4.489, "b": 5.599, "c": 13.278}, "sites": [["Mn", "4i", 0, 0, 0.1874], ["Pd", "4g", 0, 0.246, 0], ["Pd", "4j", 0.5, 0, 0.3111], ["Pd", "8l", 0, 0.2577, 0.3666], ["S", "2c", 0.5, 0.5, 0]], "relaxed_in": "r²SCAN", "starting_structure": "a calculated one from the Alexandria database"}, "ground_state": {"method": "r²SCAN", "program": "dft", "energy_above_hull_meV_per_atom": 49, "magnetic_order": "antiferromagnetic"}, "notes_on_the_results": {"notes": ["The plasma frequency is 3.11 eV along a, 3.04 along b and 1.87 along c, with a root mean square of 2.74. On their own k-mesh, these sums have 0.35 states per eV and atom at the Fermi level.", "The resistivity times λ is 20.0 × 10⁻¹⁶ Ω m² along b, 20.8 along a and 45.3 along c, with a harmonic mean of 25.0.", "The remaining notes are on the crystal's structure and ground state.", "Another structure of this formula, one built by analogy with a form of Pd₈In₂Se, in space group P4/mmm, lies 48 meV per atom below the crystal."]}, "run_times": {"this_property": ["r²SCAN single point with band energies, 25 runs (22 atoms, 270 k-points, spin-polarised): from 74 s (bands at 219 k-points) to 3.4 min (bands at 220 k-points) on 16 vCPUs, summing to 60 min.", "BoltzTraP2, band interpolation and Boltzmann transport, 5 runs (22 atoms, 26 bands): from 4 s (54 irreducible k-points) to 28 s (1,977 irreducible k-points) on 4 vCPUs (AMD EPYC), summing to 55 s.", "Together these used 16 vCPU-hours."]}}